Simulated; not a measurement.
{"formula": "Ba5Bi3F", "space_group": "I4/mcm", "property": "band gap", "method": {"name": "HSE06, without phonons or spin–orbit coupling, but for the values that name the coupling", "program": "dft", "known_error": "In our tests on 56 compounds of Tl, Pb or Bi, HSE06 without spin–orbit coupling missed the measured gap by 0.5 eV on average, and was usually too wide."}, "notes": ["The change that spin–orbit coupling makes to the gap is from HSE06 made self-consistent with it.", "The gap with the coupling is the one to compare with measurement.", "In our tests on 16 gaps under 4 eV, HSE06 with the coupling was 0.2 eV narrower than measured on average, and it can be 1 eV narrower in an ionic crystal.", "Coordinates of k are in the reciprocal axes of the conventional cell.", "The remaining notes are on the crystal's structure and ground state.", "The ground state's two gaps alone don't show whether spin–orbit coupling has inverted the bands."], "caution": "Some of these results are doubtful; see the notes after them.", "structure": {"cell": {"a": 9.54, "c": 15.502}, "sites": [["Ba", "4c", 0, 0, 0], ["Ba", "16l", 0.152, 0.652, 0.1434], ["Bi", "4a", 0, 0, 0.25], ["Bi", "8h", 0.3482, 0.8482, 0], ["F", "4b", 0, 0.5, 0.25]], "relaxed_in": "r²SCAN+rVV10", "starting_structure": "a calculated one from the Alexandria database"}, "values": {"band_gap_eV": 1.0, "gap_type": "indirect", "valence_top_at": "Γ", "conduction_bottom_at": "zone-boundary point k = (0, 0, 1)", "least_direct_gap_eV": 1.04, "least_direct_gap_at": "Γ", "band_gap_with_spin_orbit_eV": 0.5, "least_direct_gap_with_spin_orbit_eV": 0.55}, "ground_state": {"method": "r²SCAN+rVV10", "program": "dft", "energy_above_hull_meV_per_atom": 0, "band_gap_eV": 0.79, "band_gap_with_spin_orbit_eV": 0.36, "magnetic_order": "none"}, "notes_on_the_results": {"notes": ["In so narrow a gap the coupling may have inverted the bands, which this calculation doesn't check."]}, "run_times": {"this_property": ["HSE06 single point with band energies (18 atoms, 3×3×3 k-mesh, bands at 7 k-points): 65 s on 32 vCPUs (AMD EPYC).", "HSE06 single point with band energies, 2 runs (18 atoms): 36 s (2×2×2 k-mesh, bands at 4 k-points) and 59 s (16 k-points, bands at 5 k-points) on 16 vCPUs (AMD EPYC).", "HSE06+SOC single point (18 atoms, 16 k-points): 2.1 min on 32 vCPUs (Intel Xeon).", "Together these used 2.1 vCPU-hours."]}}